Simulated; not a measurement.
{"reaction": "Ge(iPr)Cl3 → GeHCl3 + propene", "what": "β-Hydride elimination from iPr in trichloro(isopropyl)germane, in the gas", "ligands": {"iPr": "isopropyl"}, "about": "Each species is calculated as one uncharged molecule in vacuum, in its lowest form found, whatever its form in a real solid, liquid or vapour. Molecules are chosen to fill series, and some have never been made.", "series": ["β-Hydride elimination from iPr in M(iPr)Cl3, in the gas", "β-Hydride elimination from X in GeCl3X, in the gas", "β-Hydride elimination from iPr in Ge(iPr)Z3, in the gas"], "method": {"program": "The DFT code, in Gaussian basis sets, with all electrons and scalar relativity (X2C).", "structures": "Shapes, conformers and spins were searched with the learned potential OrbMol-v2. The lowest few of each spin were then relaxed in PBE0-D3(BJ), which also gave the harmonic vibrations. That used x2c-TZVPPall on C and H, and the energies' basis on other atoms.", "energies": "Single points on those structures, each with a search for lower electronic states, in x2c-TZVPPall (quadruple zeta from K on) with added diffuse functions, and with no counterpoise correction. Open shells are unrestricted, and so is a singlet where that lowers it. Each species has the spin that is lowest in ωB97M-V, which is the main method. ωB97M(2) is a double hybrid.", "CCSD(T)": "On restricted Hartree–Fock orbitals, in x2c-TZVPPall, plus MP2's change on going to x2c-QZVPPall with added diffuse functions. Hf to Hg instead have cc-pwCVTZ-PP and cc-pwCVQZ-PP, with core potentials. The valence is correlated, with any shells just under it, and the rest is frozen. It isn't extrapolated to a complete basis.", "thermal_terms": "An ideal gas at 1 bar, of rigid rotors with PBE0-D3(BJ)'s unscaled harmonic vibrations. The entropy of modes under about 100 cm⁻¹ is damped by Grimme's formula. Only one conformer counts, so entropies and free energies of floppy molecules are rough. All the methods share these terms, and the spin–orbit shift.", "charges_and_bond_orders": "Intrinsic charges and spin populations come from the DFT code's own form of intrinsic atomic orbitals, and bond orders are Wiberg–Mayer indices in similar orbitals.", "spin_orbit_coupling": "Only degenerate radicals' first-order lowering is counted, from their PBE0 orbitals, or for a free atom from the DFT code's built-in PBE atom."}, "check_against_measurements": "This kind of step is unchecked, as the check had no such case. On 16 measured enthalpies of reductive elimination (of H2, CH4, SiH4 or a halogen, mostly from groups 13 and 14), ωB97M-V is off by a mean of 11 kJ/mol (3.7%), and passes the marks that were set beforehand.", "check_of_the_search": "Of 139 random reactions that were searched again, with 2.5 times the effort and other random starts, 0 of 263 species and 2 of 32 saddles came out over 4 kJ/mol lower. The largest fall in a barrier was 41 kJ/mol (13%). The reaction enthalpies moved by a mean of 0.1 kJ/mol (0.04%). That leaves out 1 whose repeat hadn't ended.", "products_less_reactants": {"enthalpy_at_298_K_kJ_per_mol": {"ωB97M-V": 134.8, "PBE0-D3(BJ)": 145.6, "r²SCAN-D4": 137.7, "ωB97M(2)": 137.8, "CCSD(T)": 134.9}, "agreement": "The 5 values agree on its sign. They span 11 kJ/mol, or 8% of ωB97M-V's.", "its_parts_kJ_per_mol": {"ωB97M-V electronic energy": 150.7, "spin–orbit shift": 0.0, "PBE0-D3(BJ) zero-point energy": -16.4, "heating to 298 K": 0.5}, "PBE0-D3(BJ)_entropy_at_298_K_J_per_mol_K": 167, "ωB97M-V_Gibbs_energy_at_1_bar_kJ_per_mol": {"298 K": 85, "500 K": 49, "700 K": 14}, "D3(BJ)_dispersion's_part_of_PBE0's_value_kJ_per_mol": 16.5}, "barrier": {"path": "One step, in the reactant's spin, in which a hydrogen moves from the ligand's β carbon to the centre, through a four-membered ring. No other mechanism was searched, and one may be faster.", "search": "It's the lowest found in 16 tries with the learned potential OrbMol-v2, refined in PBE0-D3(BJ). It was followed downhill to both sides in PBE0-D3(BJ) too.", "check_against_measurements": "This reaction counts as unchecked, as the check had too few cases like it. A check on 9 measured activation energies (of β-hydride elimination from alkyls of B, Al and Ga, and of the decay of SiH4, Si2H6 and GeH4) missed its marks, as only 5 gave a saddle in PBE0. With ωB97M-V added for such saddles, 9 of the same cases give one, and ωB97M-V is off by a mean of 10 kJ/mol (6.3%), and most on Si2H6, whose saddle lies under its products. Its changes between like molecules are 83% off, and too few are clear for a verdict.", "from_the_separate_reactants_to_the_saddle_without_tunnelling": {"enthalpy_at_298_K_kJ_per_mol": {"ωB97M-V": 360.5, "PBE0-D3(BJ)": 351.1, "r²SCAN-D4": 342.1, "ωB97M(2)": 367.6, "CCSD(T)": 366.3}, "agreement": "The 5 values agree on its sign. They span 25 kJ/mol, or 7% of ωB97M-V's.", "its_parts_kJ_per_mol": {"ωB97M-V electronic energy": 375.2, "spin–orbit shift": 0.0, "PBE0-D3(BJ) zero-point energy": -13.3, "heating to 298 K": -1.3}, "PBE0-D3(BJ)_entropy_at_298_K_J_per_mol_K": -4, "ωB97M-V_Gibbs_energy_at_1_bar_kJ_per_mol": {"298 K": 362, "500 K": 362, "700 K": 362}, "D3(BJ)_dispersion's_part_of_PBE0's_value_kJ_per_mol": -2.0}, "saddle_in_PBE0-D3(BJ)": {"imaginary_wavenumber_cm⁻¹": 779, "breaking": [{"bond": "C–H", "length_Å": 1.808, "order": 0.21}, {"bond": "Ge–C", "length_Å": 2.103, "order": 0.52}], "forming": [{"bond": "Ge–H", "length_Å": 1.638, "order": 0.57}], "moving_hydrogen's_intrinsic_charge_e": -0.08, "centre's_intrinsic_charge_e": 0.93, "atoms_Å": "Ge 0.000 0.000 0.000; C -0.547 -1.883 1.146; C -1.440 -1.529 0.117; C -1.546 -2.308 -1.163; H 0.193 -2.659 0.987; H 0.833 -0.717 1.215; H -0.734 -1.585 2.170; H -2.318 -0.970 0.429; H -0.606 -2.799 -1.414; H -1.817 -1.656 -1.994; H -2.320 -3.074 -1.067; Cl 1.588 -0.829 -1.282; Cl -0.853 1.200 -1.646; Cl -0.653 1.431 1.543"}}, "rates": {"method": "Transition-state theory for this one path, with no tunnelling or recrossing. It's capped where the step or its reverse would outrun the collisions of hard spheres 5 Å across. It's the forward rate alone, in the high-pressure limit, so a small molecule at a reactor's pressure can be far slower, and a surface far faster. The rates aren't checked against measurements, and an error of 10 kJ/mol changes one 8-fold at 300 °C. The methods share their entropies, whose error can be tenfold too, and isn't in the spread.", "200 °C": {"log10_of_the_rate_per_s": {"ωB97M-V": -27.0, "PBE0-D3(BJ)": -25.9, "r²SCAN-D4": -24.9, "ωB97M(2)": -27.7, "CCSD(T)": -27.6}, "spread_across_methods_in_powers_of_ten": 2.8, "in_ωB97M-V": {"set_by": "the saddle", "ΔH_kJ_per_mol": 360, "log10_of_the_prefactor_of_exp(−ΔH/RT)_per_s": 12.8}}, "300 °C": {"log10_of_the_rate_per_s": {"ωB97M-V": -19.9, "PBE0-D3(BJ)": -19.1, "r²SCAN-D4": -18.3, "ωB97M(2)": -20.6, "CCSD(T)": -20.5}, "spread_across_methods_in_powers_of_ten": 2.3, "in_ωB97M-V": {"set_by": "the saddle", "ΔH_kJ_per_mol": 360, "log10_of_the_prefactor_of_exp(−ΔH/RT)_per_s": 12.9}}, "400 °C": {"log10_of_the_rate_per_s": {"ωB97M-V": -15.0, "PBE0-D3(BJ)": -14.2, "r²SCAN-D4": -13.5, "ωB97M(2)": -15.5, "CCSD(T)": -15.4}, "spread_across_methods_in_powers_of_ten": 2.0, "in_ωB97M-V": {"set_by": "the saddle", "ΔH_kJ_per_mol": 360, "log10_of_the_prefactor_of_exp(−ΔH/RT)_per_s": 12.9}}}, "species": [{"species": "Ge(iPr)Cl3", "name": "trichloro(isopropyl)germane", "formula": "C3H7Cl3Ge", "spin": "singlet", "starts_relaxed": {"by the learned potential": 16, "by DFT, until clearly higher": 1}, "in_PBE0-D3(BJ)": {"bonds_to_the_centre": [{"ligand": "iPr", "count": 1, "distances_Å": {"Ge–C": 1.946}, "bond_order": 0.84, "relaxed_force_constant_N_per_m": 241, "ligand's_intrinsic_charge_e": -0.11}, {"ligand": "Cl", "count": 3, "distances_Å": {"Ge–Cl": 2.141}, "bond_order": 0.87, "relaxed_force_constant_N_per_m": 244, "ligand's_intrinsic_charge_e": -0.3}], "angles_degrees": {"C–Ge–Cl": [111, 112], "Cl–Ge–Cl": [107]}, "centre's_charge_e": {"intrinsic": 1.01, "Bader": 1.82}, "dipole_moment_D": 3.28, "highest_filled_level_eV": -8.65, "orbital_gap_eV": 7.34, "zero_point_energy_kJ_per_mol": 257.9, "entropy_at_298_K_J_per_mol_K": 427, "strongest_harmonic_infrared_bands_[cm⁻¹,km/mol]": [[431, 179], [1499, 21], [3045, 36], [3116, 22], [3135, 19]], "atoms_Å": "Ge 0.000 0.000 0.000; C -0.335 -2.163 1.819; C -1.050 -1.504 0.651; C -1.336 -2.464 -0.492; H 0.620 -2.591 1.505; H -0.144 -1.463 2.633; H -0.949 -2.978 2.211; H -1.979 -1.037 0.993; H -0.413 -2.901 -0.878; H -1.855 -1.977 -1.318; H -1.965 -3.282 -0.134; Cl 1.901 -0.650 -0.740; Cl -0.982 1.030 -1.597; Cl 0.377 1.436 1.539"}}, {"species": "GeHCl3", "name": "trichlorogermane", "formula": "HCl3Ge", "spin": "singlet", "starts_relaxed": {"by the learned potential": 16, "by DFT, until clearly higher": 3}, "in_PBE0-D3(BJ)": {"bonds_to_the_centre": [{"ligand": "H", "count": 1, "distances_Å": {"Ge–H": 1.516}, "bond_order": 0.87, "relaxed_force_constant_N_per_m": 286, "ligand's_intrinsic_charge_e": -0.07}, {"ligand": "Cl", "count": 3, "distances_Å": {"Ge–Cl": 2.123}, "bond_order": 0.9, "relaxed_force_constant_N_per_m": 267, "ligand's_intrinsic_charge_e": -0.28}], "angles_degrees": {"Cl–Ge–Cl": [108], "Cl–Ge–H": [110, 111]}, "centre's_charge_e": {"intrinsic": 0.92, "Bader": 1.84}, "dipole_moment_D": 1.48, "highest_filled_level_eV": -9.39, "orbital_gap_eV": 7.68, "zero_point_energy_kJ_per_mol": 32.2, "entropy_at_298_K_J_per_mol_K": 329, "strongest_harmonic_infrared_bands_[cm⁻¹,km/mol]": [[178, 7], [416, 12], [444, 189], [702, 101], [2209, 36]], "atoms_Å": "Ge 0.000 0.000 0.000; H 1.104 -0.833 -0.620; Cl 0.609 2.025 0.188; Cl -0.490 -0.735 1.931; Cl -1.747 -0.065 -1.206"}}, {"species": "propene", "name": "propene", "formula": "C3H6", "smiles": "C=CC", "spin": "singlet"}], "run_times": ["search over shapes, conformers and spins, with the learned potential OrbMol-v2, 3 runs (5 to 14 atoms): 15 to 43 s each on 4 vCPUs (AMD EPYC).", "PBE0-D3(BJ) relaxations and vibrations, in the DFT code (14 atoms): 163 s on 8 vCPUs (AMD EPYC).", "single points in four functionals, with PBE0's charges and bond orders, in the DFT code, 2 runs (14 atoms): 96 to 113 s each on 8 vCPUs (AMD EPYC).", "PBE0-D3(BJ) relaxations and vibrations, in the DFT code, 2 runs (5 to 9 atoms): 12 to 222 s each on 4 vCPUs (AMD EPYC).", "single points in four functionals, with PBE0's charges and bond orders, in the DFT code, 2 runs (5 to 9 atoms): 27 to 49 s each on 4 vCPUs (AMD EPYC).", "CCSD(T) in a triple-zeta basis, and MP2 in a quadruple-zeta one, in the DFT code, 2 runs (14 atoms): 216 to 217 s each on 16 vCPUs (AMD EPYC).", "CCSD(T) in a triple-zeta basis, and MP2 in a quadruple-zeta one, in the DFT code, 2 runs (5 to 9 atoms): 7 to 20 s each on 8 vCPUs (AMD EPYC).", "search for the saddle point, with the learned potential OrbMol-v2 (14 atoms): 190 s on 4 vCPUs (AMD EPYC).", "PBE0-D3(BJ) saddle search and vibrations, in the DFT code (14 atoms): 463 s on 8 vCPUs (AMD EPYC)."]}